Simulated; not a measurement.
{"formula": "Rb2ThSnTe4", "space_group": "P2/m", "property": "orbital make-up of the electronic states", "method": {"name": "r²SCAN+rVV10, with Löwdin's projections of the states", "program": "our DFT code", "known_error": "In our tests on 61 crystals, our DFT code and VASP agreed within 0.05 eV on a centre and 1 point on a share nine times in ten, but another choice of orbitals often changes a share by 10 to 60% of itself, and typically moves a centre by 0.1 eV, or by 0.3 for an early metal's d and 0.7 for a metal's p."}, "notes": ["Our DFT code projects the states on free atoms' orbitals, made orthogonal by Löwdin's method, and our own script averages over energy, so counts and shares are approximate.", "A shell's centre is the mean energy of the middle 80% of its filled states, over all its element's atoms, and its marks are the means around their 10% and 90% points. Its count includes its share of the bonds, so a formally empty shell has one too.", "Energies are from the valence-band top, and states are counted down to −12 eV, or −17 for Rb 4p, Th 6d, Sn 5s, Sn 5p, Te 5s and Te 5p. A shell may have gaps between its marks, so its centre is a mean and needn't be a level. Weight in a distant band can pull a mark far out, and the centre too.", "The shares of the highest filled and the lowest empty state are means over any states that are degenerate with them. Those within 0.3 eV can differ, since a flatter band nearby can outweigh that state.", "In reality the 5f states of Th are much changed by spin–orbit coupling and by correlation, which are left out, so their figures are only a rough guide.", "The rest of the states lies in shells that aren't named, such as most elements' outer s, or in no orbital, as between the atoms. Most metals' empty p shells aren't projected on, so their neighbours' counts and shares take in part of that weight.", "The d shell of Th is wide enough to take in part of the neighbours' states, so its weight in the filled states can be too high.", "The f shell of Th is empty in the free atom, so its count is mixed in from other states, and its weight in the filled states depends much on the projection.", "r²SCAN puts the empty f levels of Th too low, so their share of the lowest empty states can be too high.", "These states are calculated without spin–orbit coupling, which would split Rb 4p, Sn 5p, Te 5p, Th 5f and Th 6d.", "The remaining notes are on the crystal's structure and ground state.", "Without spin–orbit coupling, a narrow gap in r²SCAN+rVV10 of a compound of Sb, Te, Hg or Tl can be too wide as well as too narrow."], "structure": {"cell": {"a": 8.081, "b": 4.626, "c": 8.73, "beta": 107.28}, "sites": [["Rb", "1a", 0, 0, 0], ["Rb", "1e", 0.5, 0.5, 0], ["Th", "1f", 0, 0.5, 0.5], ["Sn", "1g", 0.5, 0, 0.5], ["Te", "2m", 0.231, 0, 0.7045], ["Te", "2n", 0.257, 0.5, 0.2965]], "relaxed_in": "r²SCAN+rVV10", "starting_structure": "a calculated one from the Alexandria database"}, "values": {"filled_shells": {"Rb 4p": {"electrons_per_atom": 6.0, "centre_eV": -11.5, "lower_mark_eV": -11.7, "upper_mark_eV": -11.0}, "Th 6d": {"electrons_per_atom": 2.4, "centre_eV": null, "lower_mark_eV": null, "upper_mark_eV": -1.0}, "Th 5f": {"electrons_per_atom": 0.6, "centre_eV": -1.38, "lower_mark_eV": -3.8, "upper_mark_eV": -0.5}, "Sn 5s": {"electrons_per_atom": 1.9, "centre_eV": -5.46, "lower_mark_eV": -8.4, "upper_mark_eV": -0.3}, "Sn 5p": {"electrons_per_atom": 1.8, "centre_eV": null, "lower_mark_eV": null, "upper_mark_eV": -1.7}, "Te 5s": {"electrons_per_atom": 1.7, "centre_eV": -10.43, "lower_mark_eV": -11.3, "upper_mark_eV": -9.1}, "Te 5p": {"electrons_per_atom": 4.7, "centre_eV": -1.96, "lower_mark_eV": -3.4, "upper_mark_eV": -0.9}}, "shares_within_0.3_eV_of_the_valence_band_top_percent": {"Te 5p": 62, "Sn 5s": 20, "Th 6d": 9, "Th 5f": 5, "Sn 5p": 1, "the rest": 3}, "shares_within_0.3_eV_of_the_conduction_band_bottom_percent": {"Th 6d": 71, "Te 5p": 7, "Th 5f": 6, "Te 5s": 1, "the rest": 15}, "shares_of_the_highest_filled_state_percent": {"Te 5p": 66, "Sn 5s": 23, "Th 5f": 7, "Te 5s": 1, "the rest": 3}, "shares_of_the_lowest_empty_state_percent": {"Th 6d": 75, "Te 5p": 5, "the rest": 19}}, "ground_state": {"method": "r²SCAN+rVV10", "program": "our DFT code", "energy_above_hull_meV_per_atom": 6, "magnetic_order": "none"}, "notes_on_the_results": {"notes": ["Part of Th 6d lies far down, among the s bands, which pull its lower mark down to −9.5 eV, and can pull its centre too, which comes out at −2.97 eV, so neither is given as a value.", "Part of Sn 5p lies far down, among the s bands, which pull its lower mark down to −9.6 eV, and can pull its centre too, which comes out at −3.33 eV, so neither is given as a value.", "The highest energy at which Rb 4p holds most of the states is −11.25 eV, with no empty range between that and the next filled states."]}, "run_times": {"this_property": ["Our DFT code, r²SCAN+rVV10 single point with density of states (8 atoms, 72 k-points, 588-point k-mesh for the density of states): 40 s on 16 vCPUs (Intel Xeon)."]}}